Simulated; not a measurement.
{"formula": "W2AlGe3", "space_group": "P4mm", "property": "relaxed structure and formation energy", "method": {"name": "r²SCAN", "program": "our DFT code", "known_error": "On alloys and other crystals with few anions or none in our tests, it missed measured formation enthalpies by 0.05 eV per atom and volumes by 1.5% on average. Its competing phases and elements may have used any of our builds. Put on one zero, their energies agreed within 0.13 meV per atom in nine of ten, but about one magnetic run in fifty ended in another state."}, "notes": ["A learned potential took the relaxation's first steps, and DFT finished it. No distortion of lower symmetry was looked for, except any that an order of spins or orbitals brings, so the crystal may be unstable against one.", "The values with spin–orbit coupling rest on a further run, with no atom moved. All the others leave it out. In our tests on six compounds, our DFT code and VASP differed by 0.01 eV per atom on average in the coupling's effect on the formation energy.", "The hull is built from a list of measured and predicted phases of these elements, in the same method. Most of those were relaxed by a learned potential and then loosely by DFT, which in a few left the potential's cell as it was.", "In our tests the cohesive energies of 22 transition metals missed by 0.4 eV per atom on average, and a compound carries its elements' errors in proportion.", "The states at the Fermi level are averaged over about 0.1 eV.", "A label such as W1 counts that element's sites, in the structure's order.", "The formation energy is relative to bcc W, fcc Al and diamond Ge.", "Our list of phases has no other structure of this formula, so none was compared."], "values": {"formation_energy_eV_per_atom": 0.026, "energy_above_hull_meV_per_atom": 77, "cohesive_energy_eV_per_atom": 5.17, "band_gap_eV": 0.0, "states_at_fermi_level_per_eV_per_atom": 0.33, "unenhanced_sommerfeld_coefficient_mJ_per_K2_per_mol_of_atoms": 0.79, "density_g_per_cm3": 11.31, "volume_Å3_per_atom": 15.0, "magnetic_order": "none", "formation_energy_with_spin_orbit_eV_per_atom": 0.044, "band_gap_with_spin_orbit_eV": 0.0, "states_at_fermi_level_with_spin_orbit_per_eV_per_atom": 0.34, "dimensions_of_bonding": 3, "is_polar": true, "nearest_neighbours_Å": {"W–Ge": 2.64, "Al–Ge": 2.67}, "neighbours": {"W1": "9 Ge (4 at 2.69, 4 at 2.73 and 1 at 2.84 Å), 1 Al at 2.76 Å and 4 W at 3.30 Å", "W2": "6 Ge (4 at 2.64, 1 at 2.74 and 1 at 2.78 Å), 4 Al at 2.74 Å and 4 W at 3.30 Å", "Al": "5 Ge (1 at 2.67 and 4 at 2.69 Å) and 5 W (4 at 2.74 and 1 at 2.76 Å)", "Ge1": "5 W (4 at 2.64 and 1 at 2.84 Å), 1 Al at 2.67 Å and 4 Ge at 2.77 Å", "Ge2": "5 W (4 at 2.69 and 1 at 2.74 Å) and 5 Ge (1 at 2.74 and 4 at 2.77 Å)", "Ge3": "4 Al at 2.69 Å, 5 W (4 at 2.73 and 1 at 2.78 Å) and 1 Ge at 2.74 Å"}, "shortest_distances_of_other_pairs_Å": {"Al–Al": 3.3}, "lowest_mixture_of_other_formulas": [{"formula": "Ge", "share_of_atoms": 0.5}, {"formula": "W3Al", "space_group": "Pm-3n", "share_of_atoms": 0.413, "formation_energy_eV_per_atom": -0.082, "structure_is_by_analogy": true}, {"formula": "W3Al8", "space_group": "C2/m", "share_of_atoms": 0.087, "formation_energy_eV_per_atom": -0.2, "structure_is_by_analogy": true}], "energy_above_that_mixture_meV_per_atom": 77}, "structure": {"cell": {"a": 3.299, "c": 8.268}, "sites": [["W", "1a", 0, 0, 0], ["W", "1b", 0.5, 0.5, 0.4931], ["Al", "1a", 0, 0, 0.6663], ["Ge", "1a", 0, 0, 0.3431], ["Ge", "1b", 0.5, 0.5, 0.1614], ["Ge", "1b", 0.5, 0.5, 0.8295]], "relaxed_in": "r²SCAN", "before_relaxation": {"source": "a guess, made by putting other elements into another crystal's structure, and relaxing or resizing it with learned potentials", "space_group": "P4mm", "cell": {"a": 3.298, "c": 8.228}, "sites": [["W", "1a", 0, 0, 0], ["W", "1b", 0.5, 0.5, 0.4938], ["Al", "1a", 0, 0, 0.6645], ["Ge", "1a", 0, 0, 0.3444], ["Ge", "1b", 0.5, 0.5, 0.1614], ["Ge", "1b", 0.5, 0.5, 0.83]]}}, "notes_on_the_results": {"notes": ["The relaxed crystal is itself among the listed phases, one built by analogy with a form of W₂AlSi₃.", "No lower state came from starting with parallel or opposed spins."]}, "run_times": {"relaxation_and_ground_state": ["The learned potential PET-MAD, first guess at the structure, which DFT may not use (6 atoms): 13 s on 4 vCPUs (AMD EPYC).", "Our DFT code, r²SCAN single point, 11 runs: from 7 s (6 atoms, 384 k-points, light settings) to 27 s (12 atoms, 256 k-points, spin-polarised, light settings) on 4 vCPUs (AMD EPYC), summing to 2.8 min.", "Our DFT code, r²SCAN single point (12 atoms, 192 k-points, spin-polarised, light settings): 11 s on 16 vCPUs (AMD EPYC).", "Our DFT code, r²SCAN relaxation (6 atoms, 384 k-points, 5 steps): 16 s on 4 vCPUs (AMD EPYC).", "Our DFT code, r²SCAN single point with band energies (6 atoms, 486 k-points, bands at 234 k-points): 21 s on 4 vCPUs (AMD EPYC).", "Our DFT code, r²SCAN single point with density of states (6 atoms, 200 k-points, 1,600-point k-mesh for the density of states): 17 s on 4 vCPUs (AMD EPYC).", "Our DFT code, r²SCAN+SOC single point with density of states (6 atoms, 200 k-points, 1,600-point k-mesh for the density of states): 15 s on 16 vCPUs (AMD EPYC).", "Together these used 23 vCPU-minutes."]}}